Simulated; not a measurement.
{"formula": "Cu2RhSeS2", "space_group": "C2/m", "property": "electric field gradients and quadrupole couplings", "method": {"name": "r²SCAN", "program": "dft", "known_error": "In our tests on 74 crystals, 83 quadrupole couplings of various elements lay typically 10% from the measured ones, and within 25% four times in five, though small ones can be far off."}, "notes": ["The gradients are for atoms at rest. Vzz is the tensor's principal value of largest size. A coupling is the size of eQVzz/h, for the isotope's tabulated quadrupole moment Q (Stone, IAEA, INDC(NDS)-0833, 2021). A site's number counts its element's sites in the structure's order."], "caution": "Some of these results are doubtful; see the notes after them.", "structure": {"cell": {"a": 17.841, "b": 3.628, "c": 6.683, "beta": 94.7}, "sites": [["Cu", "4i", 0.0318, 0, 0.1814], ["Cu", "4i", 0.2993, 0, 0.5405], ["Rh", "4i", 0.3436, 0, 0.9504], ["Se", "4i", 0.2455, 0, 0.2067], ["S", "4i", 0.0938, 0, 0.8817], ["S", "4i", 0.4183, 0, 0.6646]], "relaxed_in": "r²SCAN", "starting_structure": "a calculated one from the Open Quantum Materials Database"}, "values": {"sites": {"Cu1": {"Vzz_1e21_V_per_m2": -2.73, "asymmetry": 0.46, "Vzz_axis": "along b", "isotope": "63Cu", "quadrupole_coupling_size_MHz": 14.5, "highest_NQR_line_MHz": 7.51}, "Cu2": {"Vzz_1e21_V_per_m2": -4.6, "asymmetry": 0.44, "Vzz_axis": "towards a neighbouring S", "isotope": "63Cu", "quadrupole_coupling_size_MHz": 24.4, "highest_NQR_line_MHz": 12.6}, "Rh": {"Vzz_1e21_V_per_m2": -1.69, "asymmetry": 0.9}, "Se": {"Vzz_1e21_V_per_m2": 4.01, "asymmetry": 0.65}, "S1": {"Vzz_1e21_V_per_m2": -6.69, "asymmetry": 0.03, "isotope": "33S", "quadrupole_coupling_size_MHz": 11.2, "highest_NQR_line_MHz": 5.62}, "S2": {"Vzz_1e21_V_per_m2": 5.37, "asymmetry": 0.59, "isotope": "33S", "quadrupole_coupling_size_MHz": 9.02, "highest_NQR_line_MHz": 4.77}}}, "ground_state": {"method": "r²SCAN", "program": "dft", "energy_above_hull_meV_per_atom": 109, "magnetic_order": "none"}, "notes_on_the_results": {"notes": ["By Löwdin's projections, Cu1's d orbitals hold 9.63 electrons, and dxy + dx²−y² − (dxz + dyz)/2 − dz² is −0.05, with z along the axis of Vzz; Cu2's d orbitals hold 9.76 electrons, and dxy + dx²−y² − (dxz + dyz)/2 − dz² is +0.06, with z along the axis of Vzz. These counts move charge from anions to cations, so they compare only between sites with like neighbours, and to about 0.03 electron. A positive imbalance makes Vzz more positive, but uneven p orbitals, which aren't counted, often outweigh it.", "At Rh, Se, S1 and S2, a coarser mesh of k-points may change the gradient by up to a quarter, or by 0.04 × 10²¹ V/m² where it is small.", "Where the asymmetry is near 1, Vzz's sign and axis say little."]}, "run_times": {"this_property": ["r²SCAN single point with electric field gradients, 2 runs (12 atoms): 26 s (450 k-points) and 41 s (864 k-points) on 16 vCPUs (Intel Xeon).", "r²SCAN single point (12 atoms, 450 k-points): 37 s on 16 vCPUs (Intel Xeon).", "Together these used 28 vCPU-minutes."]}}